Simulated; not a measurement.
{"formula": "Y4Sb2PTe", "space_group": "P2/m", "property": "plasma frequency and Fermi velocity", "method": {"name": "r²SCAN+rVV10", "program": "The DFT code and BoltzTraP2 26.3.1", "known_error": "In our tests on 28 metals, its plasma frequencies missed the measured ones by 13% in the median and were mostly too high, most of all in the magnets Fe and FeSn, at 1.7 and 2.6 times the measured."}, "notes": ["BoltzTraP2 interpolated the bands from 708 irreducible k-points. The sums over the Fermi surface are at 300 K, without spin–orbit coupling. The plasma frequency is Drude's, unscreened. All electrons are taken to have one mean free path λ, which isn't calculated. Correlations that make electrons heavier are left out."], "values": {"plasma_frequency_eV": 3.61, "rms_fermi_velocity_1e5_m_per_s": 7.62, "resistivity_times_mean_free_path_1e-16_ohm_m2": 28.9, "lowest_plasma_frequency_eV": 3.5, "highest_plasma_frequency_eV": 3.67, "resistivity_times_mean_free_path_along_best_axis_1e-16_ohm_m2": 28.2, "resistivity_times_mean_free_path_along_worst_axis_1e-16_ohm_m2": 30.2}, "structure": {"cell": {"a": 7.388, "b": 4.261, "c": 7.431, "beta": 109.36}, "sites": [["Y", "2m", 0.2639, 0, 0.769], ["Y", "2n", 0.2542, 0.5, 0.2341], ["Sb", "1a", 0, 0, 0], ["Sb", "1f", 0, 0.5, 0.5], ["P", "1e", 0.5, 0.5, 0], ["Te", "1g", 0.5, 0, 0.5]], "relaxed_in": "r²SCAN+rVV10", "starting_structure": "a calculated one from the Alexandria database"}, "ground_state": {"method": "r²SCAN+rVV10", "program": "dft", "energy_above_hull_meV_per_atom": 63, "magnetic_order": "none"}, "notes_on_the_results": {"notes": ["The plasma frequency is 3.67 eV along b, 3.66 at 18° from the normal to the bc plane and 3.50 at 18° from c, with a root mean square of 3.61. On their own k-mesh, these sums have 0.24 states per eV and atom at the Fermi level.", "The resistivity times λ is 28.2 × 10⁻¹⁶ Ω m² at 14° from [101], 28.5 along b and 30.2 at 13° from [10−1], with a harmonic mean of 28.9."]}, "run_times": {"this_property": ["r²SCAN+rVV10 single point with band energies, 5 runs (8 atoms, 224 k-points): from 11 s (bands at 100 k-points) to 18 s (bands at 708 k-points) on 16 vCPUs (AMD EPYC), summing to 69 s.", "BoltzTraP2, band interpolation and Boltzmann transport, 3 runs (8 atoms, 3 bands): from 3 s (100 irreducible k-points) to 6 s (708 irreducible k-points) on 4 vCPUs (AMD EPYC), summing to 12 s.", "Together these used 19 vCPU-minutes."]}}